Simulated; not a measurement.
{"material": "amorphous SiO₂/largely crystalline HfO₂ with an oxide layer of 75% Tm and 25% C", "family": "dipole layers between amorphous silica and largely crystalline hafnia", "design": {"dopant": "Tm", "codopant": "C", "share": 25}, "added_cations_1e14_per_cm2": {"C": 1.81, "Tm": 5.44}, "method": "Learned potentials made this structure. NEP89 quenched the two films, and PET-MAD relaxed them, and then, with every mass set to 25 u, melted the middle of the stack at 5000 K, held it at 3200 K for 4.5 ps, cooled it to 1400 K in 9 ps and then to 100 K, and relaxed it. r²SCAN in our DFT code at 500 eV (PAW, Γ point, dipole correction) then relaxed it for up to 12 steps, towards 0.12 eV/Å. Atoms tagged 0 stayed where the potentials put them, and those tagged 2 moved as one body. The undoped stacks' and crystalline oxides' values were calculated beforehand in our DFT code, with the same PAW files. A threshold shift is the vacuum step of a blank, which is the same stack with a layer of HfO₂, less this stack's. The learned potential is poor for open 4f shells, so it melted Lu in place of Tm, and only the DFT relaxation tells the two apart. There Tm is trivalent, with its 4f electrons held in the core, so their levels are left out of the gap. In trials with C alone, no chain of bonds joined the silica to the hafnia in 12 of 16 cells. The shift of such a cell is that of two separate faces with the oxide between them, and not of a bonded gate stack. About half of the carbon was free CO₂.", "check_against_measurements": "This method missed its check: for six elements, differences between mean shifts were 0.32 V off, where 0.25 was allowed and predicting no change gives 0.44. That supports a large change's direction, and not its size. The other quantities are unchecked. No measured shift was compared for C. No measured shift was compared for Tm.", "limits": "There is no silicon channel, gate metal or fixed charge, and the layer was put at the interface by hand. The potentials have no explicit long-range electrostatics. PET-MAD's energies favour large dipoles more than r²SCAN's do, so it probably exaggerates differences between layers. The slab's free faces can set its gap. The melt's height is fixed by an assumed volume for each oxide, which the added thickness mostly repeats.", "note": "This is one small glass. Its step scatters from glass to glass by 0.6 to 1.2 V, depending on the layer, so only the mean of many is a prediction. A state's shares are as our DFT code divides it among the atoms, and another division would give other shares.", "caution": "Some of these results are doubtful; see the notes after them.", "zero_of_the_shifts": "The blank only adds HfO₂ to HfO₂, which should shift nothing, yet its vacuum step lies 0.26 ± 0.05 V from that of the stack with no layer, for an unknown cause. So the zero of these shifts is unsure by about that much, and those from the blank were mostly more negative than the measured ones.", "threshold_shift_of_all_cells_V": {"mean": -0.318, "standard_error": 0.092, "cells": 124, "mean_from_the_stack_with_no_layer": -0.047}, "r2SCAN": {"vacuum_step_hafnia_less_silica_eV": -0.994, "slab_gap_eV": 3.725, "highest_filled_state_shares": {"Si": 0.0, "O": 0.96, "Hf": 0.04, "Tm": 0.0, "C": 0.0}, "lowest_empty_state_shares": {"Si": 0.0, "O": 0.44, "Hf": 0.54, "Tm": 0.02, "C": 0.0}, "threshold_shift_V": -0.424, "largest_force_left_eV_per_angstrom": 0.692, "dopants": {"C": {"effective_coordination_number": 2.93, "oxygen_bond_angstrom": 1.28, "share_of_its_oxygens_on_Si": 0.0, "share_of_its_oxygens_on_Hf": 0.33}, "Tm": {"effective_coordination_number": 4.97, "oxygen_bond_angstrom": 2.176, "share_of_its_oxygens_on_Si": 0.54, "share_of_its_oxygens_on_Hf": 0.42}}, "Si_O_Si_bridges": 42, "oxygens_on_one_Si": 12, "O_O_bonds": 0}, "structure_from_the_learned_potentials": {"cell_angstrom": [10.5, 10.5, 30.0], "elements": "Si O O Si Si Si Si O O Si Si O Si O O O O O O Si O O Si O O O O Si O Si O Si O O O O O O Si O O O Si O Si O Si Si O Si O Si Si O O Si O O O O O O O Si O Si O O O O O O O O O Hf Hf Hf O O O Hf O Hf O Hf O Hf Hf Hf O O O Hf O O Hf Hf O O Hf Hf O O O Hf O O Hf O O Hf O O O O O Hf Hf O O Hf O O Hf O O Hf Hf O O O O O O O O O O O Hf O O O Tm O O O O O O Tm Tm O Tm C O Tm O O Tm C O O O", "tags": "000110000011010101110110011001011111011101001111100011011110010010101010121212222212222122112112112121211122111211212122112212222111211211211122111111111111111111111", "positions_angstrom": [[0.76, 0.581, 6.18], [4.452, 4.374, 8.346], [8.65, 3.185, 7.069], [2.061, 1.98, 14.153], [9.401, 3.362, 10.556], [4.683, 7.5, 6.879], [5.706, 1.906, 6.272], [0.191, 9.733, 6.887], [2.17, 0.05, 5.528], [8.631, 1.666, 6.48], [6.345, 7.008, 10.93], [4.755, 6.816, 10.561], [9.533, 9.768, 8.029], [9.422, 0.211, 14.88], [4.379, 6.017, 6.267], [10.389, 7.265, 12.172], [1.183, 1.844, 7.105], [1.735, 0.486, 11.095], [9.795, 4.231, 11.83], [7.155, 2.059, 12.104], [5.341, 3.475, 6.008], [5.613, 10.219, 9.748], [4.208, 3.391, 12.348], [3.704, 10.429, 7.782], [3.813, 7.754, 8.235], [4.283, 10.263, 12.078], [7.038, 6.018, 11.954], [9.352, 4.511, 7.673], [2.787, 3.875, 6.369], [0.894, 6.409, 14.839], [4.206, 8.718, 5.889], [9.345, 1.8, 14.449], [10.325, 2.058, 10.263], [9.04, 2.717, 15.782], [8.177, 2.187, 13.388], [6.896, 0.466, 11.932], [7.197, 1.58, 5.73], [6.332, 8.516, 11.594], [3.587, 3.39, 9.412], [5.661, 2.64, 12.302], [8.646, 0.603, 7.722], [3.765, 3.975, 10.89], [1.56, 3.396, 7.317], [2.054, 3.38, 8.862], [3.502, 7.529, 9.831], [4.404, 4.646, 13.273], [1.512, 7.216, 12.068], [2.8, 9.867, 11.512], [3.188, 9.07, 10.169], [7.62, 7.162, 8.028], [9.89, 1.242, 5.487], [4.726, 0.668, 8.813], [5.751, 10.001, 11.361], [0.392, 2.366, 14.115], [8.622, 8.436, 8.025], [0.137, 0.538, 10.679], [7.172, 6.927, 9.545], [3.956, 1.808, 9.67], [2.992, 2.418, 12.895], [9.582, 4.357, 9.269], [0.354, 4.46, 7.038], [1.975, 6.374, 13.466], [4.675, 0.869, 5.553], [4.265, 4.461, 6.722], [7.874, 2.766, 10.833], [3.661, 10.243, 6.157], [2.209, 6.795, 10.649], [8.454, 5.859, 7.444], [1.646, 5.76, 16.132], [5.608, 1.663, 7.89], [9.826, 0.078, 11.975], [6.298, 7.531, 7.141], [2.382, 6.964, 18.841], [6.483, 1.647, 24.511], [8.833, 0.764, 18.645], [5.045, 1.646, 22.985], [8.049, 2.553, 17.649], [10.301, 5.141, 22.981], [6.157, 10.395, 22.698], [8.928, 5.14, 24.449], [3.632, 6.901, 22.506], [10.295, 1.645, 22.982], [7.764, 8.897, 20.165], [5.043, 8.647, 22.991], [3.63, 10.399, 22.503], [7.63, 10.394, 24.083], [8.89, 3.386, 22.498], [0.982, 8.265, 19.053], [7.633, 6.893, 24.083], [7.634, 3.39, 24.081], [9.912, 7.05, 18.776], [7.734, 3.535, 19.454], [3.672, 8.651, 24.463], [4.22, 3.148, 16.668], [0.929, 1.486, 16.968], [8.883, 6.896, 22.498], [3.855, 10.233, 20.224], [9.103, 10.39, 20.434], [1.231, 8.646, 24.51], [9.909, 5.272, 20.88], [2.38, 6.896, 24.088], [3.41, 3.447, 20.306], [6.166, 3.394, 22.69], [7.283, 0.894, 16.688], [5.004, 8.702, 20.782], [5.732, 10.248, 16.558], [0.917, 3.393, 22.69], [6.489, 5.142, 24.511], [10.021, 3.491, 20.045], [4.97, 4.748, 20.759], [5.279, 6.612, 18.182], [2.382, 3.393, 24.084], [6.241, 3.484, 17.357], [10.225, 8.726, 20.777], [0.91, 6.895, 22.697], [6.372, 9.324, 14.781], [0.908, 10.396, 22.697], [6.164, 8.22, 19.104], [2.378, 10.397, 24.087], [8.924, 8.645, 24.453], [7.156, 8.807, 17.396], [6.078, 4.787, 19.098], [3.673, 1.646, 24.459], [3.639, 3.392, 22.502], [3.466, 6.338, 17.359], [6.158, 6.896, 22.7], [1.237, 5.143, 24.51], [10.294, 8.646, 22.983], [5.05, 5.143, 22.986], [4.272, 5.053, 15.963], [5.002, 9.858, 18.464], [7.144, 6.383, 19.738], [8.88, 10.396, 22.496], [1.505, 3.629, 20.065], [4.32, 1.676, 20.584], [6.484, 8.645, 24.513], [10.074, 1.617, 20.862], [6.11, 7.146, 14.423], [1.231, 1.649, 24.512], [2.05, 9.72, 19.966], [8.893, 6.975, 20.392], [4.033, 4.291, 18.475], [3.677, 5.144, 24.455], [8.924, 1.64, 24.456], [9.833, 9.148, 13.386], [0.398, 9.188, 17.405], [2.018, 8.749, 12.456], [2.64, 0.16, 17.506], [10.281, 10.001, 9.461], [0.53, 7.998, 14.894], [2.743, 2.309, 17.974], [8.92, 9.913, 16.936], [8.928, 5.758, 12.797], [2.107, 0.399, 14.408], [1.938, 9.414, 15.865], [6.834, 8.174, 14.408], [8.069, 8.063, 14.02], [0.485, 3.708, 16.171], [9.883, 3.563, 18.043], [3.476, 7.869, 16.021], [4.171, 6.299, 14.306], [2.069, 1.293, 17.48], [10.146, 5.403, 14.634], [2.49, 2.996, 15.386], [4.717, 1.34, 16.038]]}, "structure_after_r2SCAN": {"cell_angstrom": [10.5, 10.5, 30.0], "elements": "Si O O Si Si Si Si O O Si Si O Si O O O O O O Si O O Si O O O O Si O Si O Si O O O O O O Si O O O Si O Si O Si Si O Si O Si Si O O Si O O O O O O O Si O Si O O O O O O O O O Hf Hf Hf O O O Hf O Hf O Hf O Hf Hf Hf O O O Hf O O Hf Hf O O Hf Hf O O O Hf O O Hf O O Hf O O O O O Hf Hf O O Hf O O Hf O O Hf Hf O O O O O O O O O O O Hf O O O Tm O O O O O O Tm Tm O Tm C O Tm O O Tm C O O O", "tags": "000110000011010101110110011001011111011101001111100011011110010010101010121212222212222122112112112121211122111211212122112212222111211211211122111111111111111111111", "positions_angstrom": [[0.76, 0.581, 6.18], [4.452, 4.374, 8.346], [8.65, 3.185, 7.069], [2.122, 2.338, 14.06], [9.455, 3.356, 10.53], [4.683, 7.5, 6.879], [5.706, 1.906, 6.272], [0.191, 9.733, 6.887], [2.17, 0.05, 5.528], [8.631, 1.666, 6.48], [6.398, 7.146, 10.961], [4.78, 7.015, 10.662], [9.533, 9.768, 8.029], [9.523, 0.524, 14.827], [4.379, 6.017, 6.267], [10.352, 7.425, 12.139], [1.183, 1.844, 7.105], [1.747, 0.562, 11.055], [9.96, 4.204, 11.791], [7.164, 2.24, 12.123], [5.341, 3.475, 6.008], [5.652, 10.267, 9.759], [4.281, 3.695, 12.307], [3.704, 10.429, 7.782], [3.813, 7.754, 8.235], [4.324, 10.324, 12.08], [7.09, 6.172, 12.006], [9.352, 4.511, 7.673], [2.787, 3.875, 6.369], [0.863, 6.641, 14.817], [4.206, 8.718, 5.889], [9.415, 2.094, 14.425], [10.32, 2.051, 10.138], [9.107, 3.037, 15.732], [8.219, 2.443, 13.372], [6.879, 0.65, 11.979], [7.197, 1.58, 5.73], [6.482, 8.666, 11.604], [3.595, 3.404, 9.405], [5.712, 2.899, 12.317], [8.646, 0.603, 7.722], [3.847, 4.126, 10.802], [1.56, 3.396, 7.317], [2.054, 3.38, 8.862], [3.515, 7.629, 9.847], [4.472, 5.002, 13.162], [1.479, 7.371, 12.056], [2.833, 9.978, 11.499], [3.205, 9.179, 10.144], [7.62, 7.162, 8.028], [9.89, 1.242, 5.487], [4.726, 0.668, 8.813], [5.807, 10.122, 11.378], [0.449, 2.698, 14.095], [8.622, 8.436, 8.025], [0.158, 0.56, 10.629], [7.16, 6.954, 9.549], [3.968, 1.824, 9.678], [3.018, 2.782, 12.798], [9.582, 4.357, 9.269], [0.354, 4.46, 7.038], [1.914, 6.531, 13.449], [4.675, 0.869, 5.553], [4.265, 4.461, 6.722], [7.907, 2.866, 10.824], [3.661, 10.243, 6.157], [2.207, 6.921, 10.657], [8.454, 5.859, 7.444], [1.589, 6.025, 16.138], [5.608, 1.663, 7.89], [9.822, 0.171, 11.925], [6.298, 7.531, 7.141], [2.218, 7.806, 18.502], [6.386, 2.459, 24.355], [8.911, 1.25, 18.456], [4.948, 2.458, 22.829], [8.057, 3.016, 17.546], [10.204, 5.953, 22.825], [6.06, 11.207, 22.542], [8.831, 5.952, 24.293], [3.534, 7.713, 22.35], [10.198, 2.457, 22.826], [7.617, 9.595, 20.188], [4.946, 9.459, 22.835], [3.532, 11.211, 22.347], [7.534, 11.206, 23.927], [8.793, 4.198, 22.342], [0.946, 9.199, 18.798], [7.536, 7.706, 23.927], [7.537, 4.203, 23.925], [9.558, 8.413, 18.455], [7.752, 4.142, 19.337], [3.575, 9.463, 24.307], [4.376, 3.692, 16.491], [1.376, 2.072, 17.208], [8.786, 7.708, 22.342], [3.886, 11.102, 20.122], [8.989, 11.096, 20.297], [1.134, 9.458, 24.354], [9.897, 6.107, 20.61], [2.284, 7.708, 23.932], [3.391, 4.15, 20.162], [6.069, 4.206, 22.534], [7.281, 1.327, 16.648], [4.836, 9.452, 20.688], [5.577, 10.901, 16.493], [0.82, 4.205, 22.534], [6.392, 5.954, 24.355], [9.963, 4.214, 19.914], [4.93, 5.491, 20.58], [5.103, 7.256, 18.197], [2.285, 4.206, 23.928], [6.278, 4.065, 17.276], [10.241, 9.539, 20.629], [0.813, 7.708, 22.541], [6.004, 9.763, 14.805], [0.811, 11.209, 22.541], [6.03, 8.875, 19.066], [2.281, 11.209, 23.931], [8.827, 9.458, 24.297], [6.886, 9.326, 17.318], [6.075, 5.434, 18.961], [3.576, 2.458, 24.303], [3.542, 4.204, 22.346], [3.371, 6.784, 17.267], [6.061, 7.709, 22.544], [1.14, 5.955, 24.354], [10.198, 9.458, 22.827], [4.952, 5.955, 22.83], [4.314, 5.578, 15.829], [5.068, 10.671, 18.495], [7.192, 7.036, 19.525], [8.783, 11.208, 22.34], [1.484, 4.26, 19.845], [4.475, 2.488, 20.614], [6.387, 9.457, 24.357], [9.941, 2.365, 20.72], [6.094, 7.57, 14.446], [1.134, 2.461, 24.356], [2.126, 10.616, 19.551], [8.852, 7.794, 20.204], [3.961, 4.91, 18.305], [3.58, 5.957, 24.299], [8.826, 2.452, 24.3], [9.652, 9.318, 13.413], [0.539, 9.965, 17.066], [2.086, 8.861, 12.471], [3.025, 0.602, 16.852], [10.306, 9.982, 9.448], [0.468, 8.218, 14.83], [3.416, 2.428, 18.044], [8.824, 10.145, 16.872], [9.029, 5.731, 12.695], [2.167, 0.749, 14.154], [1.957, 9.73, 15.541], [6.668, 8.67, 14.612], [7.971, 8.701, 14.565], [0.575, 3.972, 16.151], [9.866, 4.053, 17.927], [3.401, 8.151, 15.772], [4.164, 6.731, 14.134], [2.542, 1.683, 17.36], [10.128, 5.626, 14.594], [2.568, 3.328, 15.314], [5.002, 2.08, 15.653]]}, "notes_on_the_results": {"known_limit": "Where our DFT code holds a lanthanide's 4f shell in the core, it uses pslibrary's PAW files with an added f projector. That projector was set by agreement with VASP, so a repeat in VASP isn't wholly independent. "}, "run_times": ["melt and quench of 2 cells with the learned potential PET-MAD, 64 runs (165 atoms): 2,733 to 6,020 s each on 4 vCPUs (AMD EPYC).", "r²SCAN relaxation in our DFT code, 126 runs (165 atoms): 150 to 1,183 s each on 16 vCPUs (AMD EPYC, Intel Xeon).", "HSE06 single point in our DFT code, 4 runs (165 atoms): 540 to 1,807 s each on 16 vCPUs (AMD EPYC, Intel Xeon)."]}